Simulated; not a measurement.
{"formula": "BaGaF6", "space_group": "R-3m", "property": "relaxed structure and formation energy", "method": {"name": "r²SCAN", "program": "dft", "known_error": "On oxides and halides in our tests, it missed measured formation enthalpies by 0.07 eV per atom and volumes by 1% on average. Its competing phases and elements may have used one too. Put on one zero, their energies agreed within 0.13 meV per atom in nine of ten, but about one magnetic run in fifty ended in another state."}, "notes": ["A learned potential took the relaxation's first steps, and DFT finished it. No distortion of lower symmetry was looked for, except any that an order of spins or orbitals brings, so the crystal may be unstable against one.", "The hull is built from a list of measured and predicted phases of these elements, in the same method. Most of those were relaxed by a learned potential and then loosely by DFT, which in a few left the potential's cell as it was.", "The formation energy is relative to bcc Ba, α-Ga and F₂ molecules.", "Our list of phases has no other structure of this formula, so none was compared.", "r²SCAN can give a metal moments that are too large, or that the real one lacks, and can choose the wrong order."], "caution": "Some of these results are doubtful; see the notes after them.", "values": {"formation_energy_eV_per_atom": -2.998, "energy_above_hull_meV_per_atom": 96, "cohesive_energy_eV_per_atom": 4.27, "band_gap_eV": 0.0, "states_at_fermi_level_per_eV_per_atom": 0.57, "unenhanced_sommerfeld_coefficient_mJ_per_K2_per_mol_of_atoms": 1.34, "density_g_per_cm3": 4.72, "volume_Å3_per_atom": 14.11, "magnetic_order": "ferromagnetic", "kind_of_order_is_decided_in_this_method": false, "net_moment_μB_per_formula_unit": 1.0, "dimensions_of_bonding": 3, "is_polar": false, "nearest_neighbours_Å": {"Ga–F": 1.89, "Ba–F": 2.74}, "neighbours": {"Ba": "12 F (6 at 2.74 and 6 at 2.90 Å)", "Ga": "6 F at 1.89 Å [GaF₆ octahedron, angles 86 to 94°]", "F": "1 Ga at 1.89 Å and 2 Ba at 2.74 and 2.90 Å"}, "shortest_distances_of_other_pairs_Å": {"Ba–Ga": 3.64}, "lowest_mixture_of_other_formulas": [{"formula": "BaGaF5", "space_group": "P2_12_12_1", "share_of_atoms": 0.875, "formation_energy_eV_per_atom": -3.528, "structure_is_from": "the Materials Project"}, {"formula": "F2", "space_group": "C2/c", "share_of_atoms": 0.125, "formation_energy_eV_per_atom": -0.048, "structure_is_from": "the Materials Project"}], "energy_above_that_mixture_meV_per_atom": 96}, "structure": {"cell": {"a": 7.328, "c": 7.281}, "sites": [["Ba", "3a", 0, 0, 0], ["Ga", "3b", 0, 0, 0.5], ["F", "18h", 0.1175, 0.8825, 0.6585]], "relaxed_in": "r²SCAN", "before_relaxation": {"source": "a calculated one from the Alexandria database", "space_group": "R-3m", "cell": {"a": 7.445, "c": 7.428}, "sites": [["Ba", "3a", 0, 0, 0], ["Ga", "3b", 0, 0, 0.5], ["F", "18h", 0.1174, 0.8826, 0.6585]]}}, "notes_on_the_results": {"notes": ["The states at the Fermi level are averaged over about 0.1 eV. Its bands overlap so little that this average may be what gives it most of them, so they and the Sommerfeld coefficient are only rough.", "Through its 12 F, Ba shares faces with 2 Ga, edges with 6 Ba, and corners with 6 Ga. Through its 6 F, Ga shares faces with 2 Ba, and corners with 6 Ba.", "The magnetic order is undecided, since the lowest states are too close to rank with confidence.", "Any gap is under 0.05 eV, as the valence and conduction bands touch or nearly do. The crystal's carriers and moments are those of holes in its anions' p bands. A functional without exact exchange spreads such holes too far, and so can a hybrid on the same symmetric structure. A real crystal would probably trap them, on single anions or in bonds between two, and not be a magnetic metal."]}, "run_times": {"relaxation_and_ground_state": ["The learned potential PET-MAD, first guess at the structure, which DFT may not use (8 atoms): 11 s on 4 vCPUs (Intel Xeon).", "r²SCAN single point, 12 runs: from 7 s (8 atoms, 250 k-points, light settings) to 35 s (8 atoms, 250 k-points, spin-polarised, light settings) on 4 vCPUs (AMD EPYC), summing to 3.7 min.", "r²SCAN single point, 4 runs (spin-polarised): from 12 s (8 atoms, 10×10×10 k-mesh) to 22 s (32 atoms, 80 k-points, light settings) on 16 vCPUs (AMD EPYC), summing to 62 s.", "r²SCAN relaxation, 2 runs (spin-polarised): 12 s (8 atoms, 325 k-points, 6 steps) and 15 s (16 atoms, 500 k-points, 4 steps) on 16 vCPUs (AMD EPYC).", "r²SCAN single point with band energies, 2 runs (8 atoms, 10×10×10 k-mesh, spin-polarised): 12 s (bands at 3 k-points) and 22 s (bands at 226 k-points) on 16 vCPUs (AMD EPYC).", "Together these used 48 vCPU-minutes."]}}